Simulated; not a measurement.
{"formula": "K2Sc2SnSe6", "space_group": "C2/m", "property": "Bader charges", "method": {"name": "r²SCAN+rVV10, with Bader's analysis of the density", "program": "our DFT code", "known_error": "In our tests on over 100 crystals, our DFT code's and VASP's mean charges of an element differed by 0.01 e in the median, and by about 0.3 e at most, in perchlorates, where our DFT code's match a calculation with all the electrons."}, "notes": ["A Bader charge is not an oxidation state: in a salt it's usually smaller, and in an alloy it also counts how the atoms share the space.", "Our own script averages the atoms' charges, and gives any maximum of the density on a bond between two like atoms of a non-metal or metalloid to those atoms.", "The values leave out spin–orbit coupling.", "The remaining notes are on the crystal's structure and ground state.", "With spin–orbit coupling a gap in r²SCAN+rVV10 is usually too narrow, so it needn't be nearer the real one than the gap without."], "caution": "The crystal's structure or ground state is in some doubt; see the notes after the results.", "structure": {"cell": {"a": 6.756, "b": 11.768, "c": 8.071, "beta": 106.41}, "sites": [["K", "4g", 0, 0.1671, 0], ["Sc", "4h", 0, 0.3315, 0.5], ["Sn", "2c", 0, 0, 0.5], ["Se", "4i", 0.2656, 0, 0.3058], ["Se", "8j", 0.2339, 0.1652, 0.6966]], "relaxed_in": "r²SCAN+rVV10", "starting_structure": "a calculated one from the Alexandria database"}, "values": {"mean_charges_e": {"K": 0.81, "Sc": 1.82, "Sn": 1.43, "Se": -1.12}, "mean_basin_volumes_Å3": {"K": 22.1, "Sc": 10.8, "Sn": 16.6, "Se": 36.5}}, "ground_state": {"method": "r²SCAN+rVV10", "program": "our DFT code", "energy_above_hull_meV_per_atom": 18, "magnetic_order": "none"}, "notes_on_the_results": {"notes": ["The basins leave out 2% of the cell, where the density is under 0.001 electrons per bohr³.", "The remaining notes are on the crystal's structure and ground state.", "At its size, the gap in r²SCAN+rVV10 is typically 20 to 40% too narrow, by our tests, and can be under half the real one."]}, "run_times": {"this_property": ["Our DFT code, r²SCAN+rVV10 single point with Bader charges (11 atoms, 180 k-points): 24 s on 16 vCPUs (Intel Xeon)."]}}